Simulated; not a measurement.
{"formula": "Cs3LiMn2Br9", "space_group": "P-3m1", "property": "magnetic ordering temperature, exchange couplings and magnons", "method": {"name": "r²SCAN linear response, with a classical Monte Carlo", "program": "The DFT code and UppASD 6.0.2"}, "notes": ["The spins are turned slightly, with all the electrons free to relax, and the energy is mapped on E = −Σ J e·e over pairs of unit vectors, so a positive J favours parallel spins.", "The response leaves out the U with which the crystal was relaxed.", "The Curie–Weiss temperature is much rougher than an ordering temperature, and can have the wrong sign where couplings compete.", "A coupling's neighbours are the number of such pairs that an atom of its first site has, on average.", "The remaining notes are on the crystal's structure and ground state.", "r²SCAN+U+rVV10 can choose the wrong magnetic order, or give one to a crystal that really has none."], "caution": "Some of these results are doubtful; see the notes after them.", "structure": {"cell": {"a": 7.518, "c": 9.247}, "sites": [["Cs", "1a", 0, 0, 0], ["Cs", "2d", "1/3", "2/3", 0.339], ["Li", "1b", 0, 0, 0.5], ["Mn", "2d", "1/3", "2/3", 0.8262], ["Br", "3e", 0.5, 0, 0], ["Br", "6i", 0.1685, 0.8315, 0.6733]], "relaxed_in": "r²SCAN+U+rVV10 (U = 1.7 eV on Mn)", "starting_structure": "a calculated one from the Alexandria database"}, "values": {"curie_temperature_K": 252, "mean_field_temperature_K": 436, "curie_weiss_temperature_K": 436, "model_keeps_the_order": true, "magnon_bandwidth_meV": 81, "spin_wave_stiffness_meV_Å2": 184, "exchange_stiffness_pJ_per_m": 1.5, "mean_spins_with_what_they_induce_μB": {"Mn": 4.5}, "chief_couplings": [{"pair": "Mn–Mn", "distance_Å": 5.4, "neighbours": 3, "J_meV": 30.2}, {"pair": "Mn–Mn", "distance_Å": 7.43, "neighbours": 3, "J_meV": 1.3}, {"pair": "Mn–Mn", "distance_Å": 7.52, "neighbours": 6, "J_meV": 3.5}]}, "ground_state": {"method": "r²SCAN+U+rVV10", "program": "dft", "energy_above_hull_meV_per_atom": 19, "magnetic_order": "ferromagnetic"}, "notes_on_the_results": {"notes": ["An oxide or a halide without a gap is often a false metal, whose couplings can be far from the real crystal's.", "In this calculation it is a metal.", "All of one atom's couplings add up to: Mn +113 meV. The model fades them out between 12 and 24 Å, and each sum is of the faded ones, though the chief couplings are given whole.", "In the model this order is stable against every small turn, so no spiral, canting or other order lies lower.", "The magnons are from linear spin-wave theory without anisotropy. Their stiffness is the geometric mean of three principal values that run from 71 to 300 meV Å². The higher magnons would be broadened by the electrons' spin flips.", "The response is on a k-mesh of 288 points, with a smearing of 0.1 eV.", "A metal's distant couplings converge slowly. In our test on 142 metals of up to 16 atoms, by the force theorem, a k-mesh 1.5 times as fine, with the couplings faded out by 36 Å, changed the mean-field temperature by a median 1%. It changed those stiffnesses and magnon speeds that we would give as values by a median 3%, and one in ten by over 14%, and it reversed the order's stability against small turns in 9 of the metals.", "The remaining notes are on the crystal's structure and ground state.", "The Mn ions lie on a symmetry axis and, by a rough count from the net moment, may have their d level partly filled, and no run started from a Jahn–Teller distortion that alternates from ion to ion. So r²SCAN+U+rVV10 could have missed a gap that needs such a distortion, or an order of the orbitals or charges.", "The ground state's Fermi level lies about 0.3 eV below a gap of about 3.0 eV, with 1 hole between them for every 15 atoms.", "The crystal comes out as a metal with its U, which suits insulators: a U favours moments, and an order of charges or orbitals that would open a gap can be missed."]}, "run_times": {"this_property": ["r²SCAN single point (15 atoms, 36 k-points, spin-polarised, light settings): 41 s on 4 vCPUs (Intel Xeon).", "r²SCAN single point with exchange couplings (15 atoms, 288 k-points, spin-polarised): 12 min on 4 vCPUs (Intel Xeon).", "UppASD, classical Heisenberg Monte Carlo temperature scan with the model's ground state and spin waves (2 spins and 262 couplings per cell, supercells of some thousands of spins): 2.7 min on 2 vCPUs (AMD EPYC).", "Together these used 54 vCPU-minutes."]}}